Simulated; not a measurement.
{"formula": "KSb2", "space_group": "C2/m", "property": "lattice thermal conductivity", "of": {"temperature_K": 600}, "method": {"name": "the phonons' Boltzmann equation with three-phonon, four-phonon and isotope scattering, and wave-like tunnelling between branches, on forces from r²SCAN+rVV10", "program": "The DFT code, phono3py 4.13 and FourPhonon 1.3, with our own scripts for the force constants", "known_error": "In our tests near 300 K, some in PBEsol, crystals that were too anharmonic for this method or had imaginary modes came out at 0.3 to 4 times the measured value."}, "notes": ["An element's sites are numbered in the order in which the structure lists them.", "Wavevectors q are in the reciprocal axes of the conventional cell.", "The values leave out spin–orbit coupling."], "caution": "Some of these results are doubtful; see the notes after them.", "structure": {"cell": {"a": 14.058, "b": 4.257, "c": 7.056, "beta": 95}, "sites": [["K", "4i", 0.1325, 0, 0.1277], ["Sb", "4i", 0.1864, 0, 0.6307], ["Sb", "4i", 0.4471, 0, 0.3163]], "relaxed_in": "r²SCAN+rVV10", "starting_structure": "a calculated one from the Materials Project"}, "values": {"conductivity_W_per_m_K": null}, "ground_state": {"method": "r²SCAN+rVV10", "program": "dft", "energy_above_hull_meV_per_atom": 0, "magnetic_order": "none"}, "notes_on_the_results": {"notes": ["The conductivity isn't settled, since in displacements as large as thermal motion's at 600 K the cubic forces are 32.3% of the harmonic ones, and we trust force constants of the lattice at rest only up to 30%. Its phonons' widths are on average 6.9% of their frequencies. The fitted force constants give no imaginary phonon.", "The solution itself came to 0.54 W/(m K), as a mean over directions. That and the figures below may be far off, and count as no values. In our tests, crystals that were too anharmonic mostly came out at 0.4 to 0.9 times their measured conductivities, but CuI at 4 times. The force constants were fitted to the forces in 244 randomly displaced supercells, with Born charges found by perturbation theory with r²SCAN.", "By direction, the solution came to 0.41 W/(m K) along a, 0.83 along b and 0.37 along c.", "The heat capacity is 1.18 MJ/(m³ K). In displacements as large as classical thermal motion's, the cubic forces are 32% of the harmonic ones. The strongest bonds set that figure, which says little of a loosely held atom. Over all the modes, most of which carry little heat, the phonons' widths are on average 6.9% of their frequencies, and would be 4.4% without four-phonon scattering. Four-phonon collisions make 24% of the scattering of those that carry the heat.", "Half of the heat is carried by phonons below 32 cm⁻¹, and nine tenths below 88, in a spectrum that reaches 171. Half is carried by free paths of over 5.2 nm, in modes that hold 2.0% of the heat capacity. Half is carried by phonons that are faster than 1.4 km/s, and half by those that live longer than 3.1 ps. These medians follow whichever modes still carry the heat, so more scattering can raise them. Those figures are of the mean over directions. In the worst one, half of the heat is carried by modes that hold 0.80% of the heat capacity, and the carriers' velocities have a median component that way of 0.96 km/s, and their lifetimes a median of 3.9 ps. In the best, those are 1.6%, 1.3 km/s and 2.7 ps.", "By frequency, in steps of 20 cm⁻¹ from zero, the shares of the heat are 28, 33, 17, 9, 6 and 2%, with 4% above 120. By branch, counted from the lowest at each wavevector, the first 6 carry 22, 25, 22, 7, 6 and 5%, and the other 12 together 14%.", "These are the 8 modes with the largest shares of the heat on this mesh of 2,090 wavevectors, each with its number of equivalent wavevectors, its frequency, speed and lifetime, and their joint share: branch 3 at q = (0, 1/19, 0), ×2, 15 cm⁻¹, 3.6 km/s, 27 ps, 2.6%; branch 3 at q = (0, 1/19, 1/11), ×4, 17 cm⁻¹, 3.0 km/s, 18 ps, 2.1%; branch 2 at q = (1/5, 1/19, 0), ×4, 11 cm⁻¹, 1.7 km/s, 33 ps, 1.4%; branch 3 at q = (0, 0, 1/11), ×2, 13 cm⁻¹, 2.9 km/s, 19 ps, 1.2%; branch 2 at q = (0, 1/19, 1/11), ×4, 13 cm⁻¹, 2.2 km/s, 19 ps, 1.2%; branch 3 at q = (0, 2/19, 1/11), ×4, 30 cm⁻¹, 3.2 km/s, 9.1 ps, 1.0%; branch 2 at q = (0, 1/19, 2/11), ×4, 17 cm⁻¹, 2.8 km/s, 12 ps, 1.0%; branch 3 at q = (1/5, 0, 0), ×2, 13 cm⁻¹, 2.5 km/s, 17 ps, 1.0%. The modes nearest Γ also stand for the longer waves that the mesh misses, so their shares, and those of the lowest frequencies, depend on the mesh. The four-phonon rates are sampled at random, so the lifetime and share of a mode that is scattered mostly that way can be far off.", "It would be 31% higher without four-phonon scattering, the same with one isotope of each element, and 3% lower by relaxation times, which treat every collision as resisting the flow. Tunnelling between modes gives 18% of it, or 0.09 W/(m K), which is left out of the shares of the heat above. Our own correction for the longest sound waves, which phono3py's mesh samples poorly, gives 7% of the conductivity. In grains of 100 nm, whose walls scatter every phonon, it is 0.49 W/(m K), or 91% as much. That includes 0.09 W/(m K) of tunnelling, which was calculated again with the walls' scattering added to the modes' widths. Of the heat in those grains, tunnelling aside, half is carried below 35 cm⁻¹ and nine tenths below 91, and the lowest three branches carry 64%. With tunnelling, the conductivity within such a grain is 0.38 W/(m K) along a, 0.75 along b and 0.33 along c. Tunnelling isn't calculated again for the mean values without four-phonon scattering and with one isotope of each element, but is held at 0.09 W/(m K).", "By the fitted force constants, the lowest optical mode at Γ is 39 cm⁻¹, moving the atoms mostly along c, with 90% of its kinetic energy on Sb (57% on Sb2 and 33% on Sb1) and 10% on K; and the lowest mode of the waves that double the cell, at q = (0, 0, 1/2), is 20 cm⁻¹, moving the atoms mostly along b, with 92% of its kinetic energy on Sb (47% on Sb1 and 45% on Sb2). Under 40 cm⁻¹ the fit can be off by tens of cm⁻¹, and can hide a weak instability. A mode can be low because its atoms are heavy, so these shares needn't show which atom is held most loosely.", "At 600 K its phonons are strongly damped. Heat then also shifts their frequencies, which is left out, and can change the value by a third or more.", "A separate calculation of its harmonic spectrum, by frozen waves, found no imaginary mode at its own wavevectors.", "The remaining notes are on the crystal's structure and ground state.", "Only estimates put some other structures of this formula higher, so one may still be lower. They rest partly on a stored DFT result in the DFT code's r²SCAN, shifted by a fit to the scale of the DFT code's r²SCAN+rVV10, and partly on a structure that a learned potential relaxed, and DFT didn't.", "In r²SCAN+rVV10, a gap as narrow as this crystal's is often half the real one, or less."]}, "run_times": {"this_property": ["Drawing of randomly displaced supercells: 2 s on 4 vCPUs (AMD EPYC).", "r²SCAN+rVV10 single point, 138 runs: from 6 s (30 atoms, 6 k-points) to 17 s (30 atoms, 18 k-points) on 16 vCPUs (AMD EPYC), summing to 23 min.", "r²SCAN+rVV10 single point, 110 runs: from 9 s (18 atoms, 2×2×2 k-mesh) to 24 s (24 atoms, 2×2×2 k-mesh) on 4 vCPUs (AMD EPYC), summing to 30 min.", "r²SCAN DFPT permittivity and Born charges with their ground state (6 atoms, 120 k-points, 847-point k-mesh for the density and further k-points of its own for the field's response): 1.8 min on 16 vCPUs (AMD EPYC).", "phono3py and FourPhonon, phonon Boltzmann transport with three-phonon scattering and randomly sampled four-phonon processes, after a fit of force constants to given forces (6 atoms, 2,090 three-phonon q-points): 5.7 min on 16 vCPUs (AMD EPYC).", "Together these used 10 vCPU-hours."]}}